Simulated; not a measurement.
{"formula": "ZnInGaO4", "space_group": "R3m", "property": "point defect", "of": {"defect": "Ir on In's site"}, "method": {"name": "r²SCAN supercell at one k-point, searched from several starting structures in PBEsol, corrected for its size, and set against HSE06's band edges, with the energies of the states that are stable or nearly so from a larger supercell of 175 atoms", "program": "VASP 6.6.1, with our DFT code for the band edges and the permittivity, and pydefect 0.10.1 for the correction", "known_error": "Twenty-nine levels of Ti to Cu, nearly all in tetrahedral semiconductors, were 0.2 eV from measured ones on average, but both in gaps of over 3.5 eV were 0.8 too high; formation energies were 0.5 eV off for Schottky and Frenkel pairs, nearly all in halides, and a like calculation of neutral oxygen vacancies was 0.8 eV off; those tests had no larger supercell and no 4d or 5d guest."}, "notes": ["Charges from +4 to −2 were calculated, in a supercell of 63 atoms whose images lie 9.9 Å apart. There, at one mean-value k-point, away from Γ, VASP relaxed 36 defect structures with PBEsol, and then, with r²SCAN, the best at each charge that the defect held. A relaxation stops, often at its first step in the second functional, once it is predicted to gain under 4 meV more in the first or 8 meV in the second, and that gain is counted. One that runs out of steps may have up to 50 meV left. The size correction (after Kumagai and Oba) uses a static permittivity of 9.4 to 13.0 by axis.", "Where Ir has a partly filled d or f shell, its levels are less sure, since r²SCAN misplaces such a shell.", "Spin–orbit coupling is left out, though it is strong in the 5d shell of Ir, so any level or spin that involves that shell is less sure.", "The remaining notes are on the crystal's structure and ground state.", "The gap of an oxide of Zn, Cd, In or tetravalent Sn in r²SCAN is often half the real one."], "caution": "Some of these results are doubtful; see the notes after them.", "values": {"host_band_gap_eV": 3.01, "stable_charges": [3, 2, 1, 0], "transition_levels": [{"charges": "+3/+2", "above_valence_band_eV": 0.4, "below_conduction_band_eV": 2.61}, {"charges": "+2/+1", "above_valence_band_eV": 1.04, "below_conduction_band_eV": 1.97}, {"charges": "+1/0", "above_valence_band_eV": 1.94, "below_conduction_band_eV": 1.07}], "formation_energy_with_fermi_level_at_valence_band_top_eV": {"+3": -2.67, "+2": -2.27, "+1": -1.24, "0": 0.7}, "formation_energy_with_fermi_level_in_mid_gap_eV": 0.27, "growth_for_these_energies": {"favours_the_defect": "most", "chemical_potentials_from_elements_at_0_K_eV": {"Ir": 0.0, "In": -2.49}, "in_equilibrium_with": ["the phases into which the crystal would decompose, in its place", "elemental Ir", "solid In₂O₃ from the Materials Project", "solid IrO₂ from the Materials Project"]}, "unpaired_electrons": {"+3": 3, "+2": 2, "+1": 1, "0": 0}, "capture_of_a_carrier": {"charge_before": 0, "captures": "hole", "zero_phonon_line_eV": 1.94, "relaxation_energy_eV": 0.69, "mean_phonon_energy_meV": 61, "huang_rhys_factor": 11.2, "classical_barrier_to_nonradiative_capture_eV": 0.57, "emission_peak_if_radiative_eV": 1.25, "emission_width_at_300_K_eV": 0.53}}, "structure": {"cell": {"a": 3.311, "c": 25.764}, "sites": [["Zn", "3a", 0, 0, 0], ["In", "3a", 0, 0, 0.2157], ["Ga", "3a", 0, 0, 0.4316], ["O", "3a", 0, 0, 0.0977], ["O", "3a", 0, 0, 0.3553], ["O", "3a", 0, 0, 0.5074], ["O", "3a", 0, 0, 0.9235]], "relaxed_in": "r²SCAN", "starting_structure": "a calculated one from the Materials Project"}, "ground_state": {"method": "r²SCAN", "program": "our DFT code", "energy_above_hull_meV_per_atom": 22, "magnetic_order": "none"}, "notes_on_the_results": {"notes": ["Aligned by the mean electrostatic potential, HSE06's valence-band top lies 0.96 eV below r²SCAN's, and its conduction-band bottom 0.29 eV above r²SCAN's, whose gap is 1.76 eV with the supercell's settings. Unless it is said below, a deep level stays put while those edges move, so its depth changes by that edge's shift.", "With r²SCAN, VASP also relaxed the states that are stable or nearly so in a larger supercell, of 175 atoms whose images lie 12.8 Å apart, and corrected them likewise. That changed their energies by −0.09 eV at +3, −0.05 eV at +2, −0.02 eV at +1 and −0.03 eV at 0. The results include those changes, while the structures, the relaxation that follows a capture and any other state's energy are the first cell's. Counting from the valence-band top, the first cell alone gave (+3/+2) at 0.35 eV; (+2/+1) at 1.01 eV; (+1/0) at 1.95 eV.", "At a charge of 0, it has 6 O at 2.10 Å, where In had 6 O at 2.19 Å. At a charge of +1, with one unpaired electron and 73% of the atoms' spin on one Ir, it has 6 O at 2.03 to 2.10 Å, where In had 6 O at 2.19 Å. At a charge of +2, with two unpaired electrons and 64% of the atoms' spin on one Ir, it has 6 O at 1.99 to 2.03 Å, where In had 6 O at 2.19 Å. At a charge of +3, with three unpaired electrons and 53% of the atoms' spin on one Ir, it has 6 O at 1.96 to 1.99 Å, where In had 6 O at 2.19 Å.", "These energies put the crystal 22 meV per atom above its competing phases of other formulas, which is within the functional's error, so it is taken as level with them, which narrows the chemical potentials' range or fixes them.", "At a charge of 0 the defect can capture a hole from the valence-band top, which frees 1.94 eV. The atoms then move, by 1.2 amu^½ Å in mass-weighted distance, and give 0.69 eV to phonons, so the emission peaks at 1.25 eV. Of that relaxation, 0.32 eV is the correction for the cell's size, mostly for the ions' polarisation beyond it. The motion and its forces are only those within the cell. By the forces that set off that motion, the phonons' mean energy is 61 meV, and so the Huang–Rhys factor is 11. That makes the band 0.48 eV wide at half its height in the cold, and 0.53 eV at 300 K. The two states' parabolas cross 0.57 eV up, which is the classical barrier to capture without light. Any error in HSE06's gap passes into these energies. Stiff modes rule the phonons' mean energy, so the Huang–Rhys factor is a lower bound. This isn't the light of a transition within Ir's own d or f shells, which wasn't calculated. The hole is taken from its band's edge, though by this method it first traps itself in this crystal, by perhaps 0.25 eV, which would lower the zero-phonon line by as much. In our tests in GaN, this method's emission peaks were 0.15 to 0.9 eV too low.", "With the Fermi level at the valence-band top, the formation energy is 0.02 eV at a charge of +4. By these runs that charge is never stable, and in a larger cell the defect may not keep it.", "O₂ is taken as no richer than at 1000 K and 1 bar, and all else is at 0 K. With the Fermi level less than 1.24 eV above the valence-band top its energy is below zero, so it would form until it had pushed the Fermi level back.", "The level (+3/+2) lies inside r²SCAN's own valence band, and would leave the gap if it moved with that edge to HSE06's. By this method, the last hole at a charge of +3 is bound hardly more deeply, if at all, than one that traps itself in the perfect crystal, which gains perhaps 0.25 eV with its self-interaction avoided. So it may belong or pass to the host, and that charge may not be stable. Each charge's spin was chosen at a k-point that splits degenerate levels, and in PBEsol unless another came close there, so a higher one may be the true one. An electron that might trap itself beside it wasn't sought. Only the nearest neighbours are listed, so longer bonds may be left out. HSE06 often makes so wide a gap too narrow, by a few tenths of an eV or, in the widest, by over 2 eV, so levels may lie further from one edge or both than is given, and one just inside the true gap may be missed. The edges' error also passes into the formation energies of charged states, and of those with a shallow or localised carrier.", "The functionals r²SCAN and HSE06 agree that this defect can turn positive (a donor level), but not on its charges: in r²SCAN it is stable at a charge of +3, +2, +1 and 0; in HSE06 at +2, +1 and 0. A level counts here however deep it is, and needn't dope the crystal. Of the levels that can be compared, (+2/+1) differs most: r²SCAN and HSE06 put it 35% and 23% of the way up their gaps, and differ by 12% of the gap. These results aren't independent: the hybrid starts from r²SCAN's structures and spins and tries no other charge, and r²SCAN takes HSE06's band edges. The defect wasn't calculated in DD-RSH-CAM.", "Across a series of dopants on In's site in this crystal, r²SCAN, HSE06 and DD-RSH-CAM only partly agree on the trend of the levels that all three give as values. Among 10 dopants, 23 pairs of those levels have the same charges and lie at least 5% of the gap apart in some functional, and all three put 18 of these pairs in the same order. That leaves out any level that one of them doesn't settle, on which they may agree less. On whether a dopant can turn positive, negative, both or neither anywhere in the gap, they agree for 10 of the 11 whose stable charges all three give."]}, "run_times": {"this_property": ["Our DFT code, r²SCAN single point (7 atoms, 121 k-points): 4 s on 4 vCPUs (AMD EPYC).", "Our DFT code, HSE06 single point with band energies (7 atoms, 121 k-points, bands at 3 k-points): 31 s on 16 vCPUs (AMD EPYC).", "Our DFT code, r²SCAN single point with band energies (7 atoms, 432 k-points, bands at 4 k-points): 5 s on 4 vCPUs (AMD EPYC).", "Our DFT code, r²SCAN DFPT Γ-point phonons, permittivity and Born charges with their ground state (7 atoms, 256 k-points, further k-points of its own for the field's response): 15 s on 16 vCPUs (AMD EPYC).", "pydefect, finite-size charge corrections, 43 runs: 2 to 4 s each on 4 vCPUs, summing to 1.8 min.", "Its runs, timed or not, include those on the perfect crystal, and any on an element, but not those behind its hull of competing phases."]}}